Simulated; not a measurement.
{"formula": "LaMg3Rh", "space_group": "P2_1/m", "property": "electric field gradients and quadrupole couplings", "method": {"name": "r²SCAN", "program": "dft", "known_error": "In our tests on 74 crystals, 83 quadrupole couplings of various elements lay typically 10% from the measured ones, and within 25% four times in five, though small ones can be far off."}, "notes": ["The gradients are for atoms at rest. Vzz is the tensor's principal value of largest size. A coupling is the size of eQVzz/h, for the isotope's tabulated quadrupole moment Q (Stone, IAEA, INDC(NDS)-0833, 2021). A site's number counts its element's sites in the structure's order."], "caution": "Some of these results are doubtful; see the notes after them.", "structure": {"cell": {"a": 5.503, "b": 6.034, "c": 7.374, "beta": 107.66}, "sites": [["La", "2e", 0.0893, 0.25, 0.4037], ["Mg", "2e", 0.0336, 0.25, 0.8868], ["Mg", "4f", 0.4801, 0.5036, 0.2028], ["Rh", "2e", 0.6733, 0.25, 0.5218]], "relaxed_in": "r²SCAN", "starting_structure": "a calculated one from the Alexandria database"}, "values": {"sites": {"La": {"Vzz_1e21_V_per_m2": 7.66, "asymmetry": 0.16, "Vzz_axis": "at 35° to its shortest bond (to Rh)", "isotope": "139La", "quadrupole_coupling_size_MHz": 38.2, "highest_NQR_line_MHz": 8.16}, "Mg1": {"Vzz_1e21_V_per_m2": -1.26, "asymmetry": 0.18, "isotope": "25Mg", "quadrupole_coupling_size_MHz": 6.04, "highest_NQR_line_MHz": 1.8}, "Mg2": {"Vzz_1e21_V_per_m2": 0.72, "asymmetry": 0.81, "isotope": "25Mg", "quadrupole_coupling_size_MHz": 3.44, "highest_NQR_line_MHz": 0.939}, "Rh": {"Vzz_1e21_V_per_m2": 15.3, "asymmetry": 0.48}}}, "ground_state": {"method": "r²SCAN", "program": "dft", "energy_above_hull_meV_per_atom": 24, "magnetic_order": "none"}, "notes_on_the_results": {"notes": ["At Mg1, Mg2 and Rh, a coarser mesh of k-points may change the gradient by up to a quarter, or by 0.04 × 10²¹ V/m² where it is small.", "Where the asymmetry is near 1, Vzz's sign and axis say little."]}, "run_times": {"this_property": ["r²SCAN single point with electric field gradients, 2 runs (10 atoms): 22 s (810 k-points) and 35 s (1,728 k-points) on 16 vCPUs (AMD EPYC)."]}}